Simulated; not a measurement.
{"formula": "La2Rh3Ga2", "space_group": "Cmcm", "property": "plasma frequency and Fermi velocity", "method": {"name": "r²SCAN", "program": "The DFT code and BoltzTraP2 26.3.1", "known_error": "In our tests on 28 metals, its plasma frequencies missed the measured ones by 13% in the median and were mostly too high, most of all in the magnets Fe and FeSn, at 1.7 and 2.6 times the measured."}, "notes": ["BoltzTraP2 interpolated the bands from 925 irreducible k-points. The sums over the Fermi surface are at 300 K, without spin–orbit coupling. The plasma frequency is Drude's, unscreened. All electrons are taken to have one mean free path λ, which isn't calculated. Correlations that make electrons heavier are left out."], "structure": {"cell": {"a": 4.252, "b": 18.218, "c": 7.294}, "sites": [["La", "4c", 0, 0.0677, 0.25], ["La", "4c", 0, 0.8518, 0.25], ["Rh", "4c", 0, 0.2251, 0.25], ["Rh", "8f", 0, 0.4361, 0.0678], ["Ga", "8f", 0, 0.3057, 0.5573]], "relaxed_in": "r²SCAN", "starting_structure": "a calculated one from the Alexandria database"}, "values": {"plasma_frequency_eV": 2.74, "rms_fermi_velocity_1e5_m_per_s": 3.57, "resistivity_times_mean_free_path_1e-16_ohm_m2": 24.7, "lowest_plasma_frequency_eV": 1.84, "highest_plasma_frequency_eV": 3.16, "resistivity_times_mean_free_path_along_best_axis_1e-16_ohm_m2": 19.5, "resistivity_times_mean_free_path_along_worst_axis_1e-16_ohm_m2": 49.8}, "ground_state": {"method": "r²SCAN", "program": "dft", "energy_above_hull_meV_per_atom": 84, "magnetic_order": "none"}, "notes_on_the_results": {"notes": ["The plasma frequency is 3.16 eV along c, 3.02 along a and 1.84 along b, with a root mean square of 2.74. On their own k-mesh, these sums have 0.45 states per eV and atom at the Fermi level.", "The resistivity times λ is 19.5 × 10⁻¹⁶ Ω m² along a, 19.9 along c and 49.8 along b, with a harmonic mean of 24.7."]}, "run_times": {"this_property": ["r²SCAN single point with band energies, 7 runs (14 atoms, 162 k-points): from 17 s (bands at 156 k-points) to 77 s (bands at 925 k-points) on 16 vCPUs, summing to 4.9 min.", "BoltzTraP2, band interpolation and Boltzmann transport, 4 runs (14 atoms): from 3 s (7 bands, 80 irreducible k-points) to 8 s (8 bands, 925 irreducible k-points) on 4 vCPUs (AMD EPYC), summing to 17 s.", "Together these used 79 vCPU-minutes."]}}